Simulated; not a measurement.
{"formula": "Ga4Sb3As", "space_group": "P-43m", "property": "spin–orbit splittings at the band edges", "method": {"name": "r²SCAN with spin–orbit coupling", "program": "dft", "known_error": "In our tests on 11 semiconductors with no atom heavier than tellurium, r²SCAN's split-off energies were typically 5% under the measured ones (in Carrier and Wei, arXiv:cond-mat/0403409), while its gaps are usually too narrow, and its spin splittings have had only one test against measurement (Sakano et al., arXiv:1205.3005)."}, "notes": ["The bands, and so the gap, were made self-consistent with spin–orbit coupling, with no atom moved.", "The remaining notes are on the crystal's structure and ground state.", "With spin–orbit coupling a gap in r²SCAN+rVV10 is usually too narrow, so it needn't be nearer the real one than the gap without."], "caution": "The crystal's structure or ground state is in some doubt; see the notes after the results.", "structure": {"cell": {"a": 5.993}, "sites": [["Ga", "4e", 0.241, 0.241, 0.241], ["Sb", "3c", 0, 0.5, 0.5], ["As", "1a", 0, 0, 0]], "relaxed_in": "r²SCAN+rVV10", "starting_structure": "an ordered model of a disordered alloy, made by putting other elements into a structure from the Materials Project or the Crystallography Open Database and relaxing it with the learned potential PET-OMat"}, "values": {"r²SCAN_gap_without_the_coupling_eV": 0.15, "r²SCAN_gap_with_the_coupling_eV": 0.0}, "measured": ["Measured on GaAs0.25Sb0.75 (alloy, F-43m): band gap 0.68 eV (polycrystal, 300 K, optical)."], "ground_state": {"method": "r²SCAN+rVV10", "program": "dft", "energy_above_hull_meV_per_atom": 24, "magnetic_order": "none"}, "notes_on_the_results": {"notes": ["With the coupling any gap is under 0.05 eV in this functional, so there are no band edges to tell of.", "HSE06 with the coupling keeps a gap, of 0.25 eV.", "The remaining notes are on the crystal's structure and ground state.", "In r²SCAN+rVV10, a gap as narrow as this crystal's is often half the real one, or less."]}, "run_times": {"this_property": ["r²SCAN single point, 2 runs (8 atoms): 6 s (54 k-points) and 9 s (256 k-points) on 4 vCPUs (AMD EPYC).", "r²SCAN single point with band energies, 3 runs (8 atoms, 108 k-points): from 7 s (bands at 3 k-points) to 15 s (bands at 51 k-points) on 4 vCPUs (AMD EPYC), summing to 31 s.", "r²SCAN+SOC single point with band energies (8 atoms, 5×5×5 k-mesh, with a search for the band edges over many further k-points): 20 s on 16 vCPUs (AMD EPYC).", "Together these used 8.4 vCPU-minutes."]}}